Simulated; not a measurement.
{"formula": "FeCo2InC", "space_group": "P4/mmm", "property": "electric field gradients and quadrupole couplings", "method": {"name": "r²SCAN", "program": "dft", "known_error": "In our tests on 74 crystals, none a known magnet or with a U, 83 quadrupole couplings lay typically 10% from the measured ones, but small ones can be far off, and in four salts with nearly degenerate d orbitals Fe's Mössbauer splittings were mostly 1.6 to 3 times too large."}, "notes": ["The gradients are for atoms at rest. Vzz is the tensor's principal value of largest size. A coupling is the size of eQVzz/h, for the isotope's tabulated quadrupole moment Q (Stone, IAEA, INDC(NDS)-0833, 2021).", "Spin–orbit coupling is left out, which can move the gradients at and beside In. In our tests it moved some heavy elements' by next to nothing, and Bi's in Bi₂Se₃ by over half.", "The gradients are those of the magnetic state, whose order, uneven filling of the orbitals or slight distortion can give a site a gradient or an asymmetry that the structure's symmetry forbids. Where it makes a site's atoms differ, the largest is given. An NQR line leaves out the hyperfine field of that order, which would split it.", "The remaining notes are on the crystal's structure and ground state.", "r²SCAN puts the magnetic metals Cr, Fe and Co too low in energy beside many of their compounds, so one that has been made can seem unstable, most of all where that element is among its competing phases.", "r²SCAN can give a metal moments that are too large, or that the real one lacks, and can choose the wrong order."], "caution": "Some of these results are doubtful; see the notes after them.", "values": {"sites": {"Fe": {"Vzz_1e21_V_per_m2": -12.9, "asymmetry": 0.0}, "Co": {"Vzz_1e21_V_per_m2": 3.06, "asymmetry": 0.83, "isotope": "59Co", "quadrupole_coupling_size_MHz": 31.1, "highest_NQR_line_MHz": 6.17}, "In": {"Vzz_1e21_V_per_m2": 0.16, "asymmetry": 0.0, "Vzz_axis": "along c", "isotope": "115In", "quadrupole_coupling_size_MHz": 2.9, "highest_NQR_line_MHz": 0.484}, "C": {"Vzz_1e21_V_per_m2": -0.34, "asymmetry": 0.0}}}, "structure": {"cell": {"a": 3.866, "c": 3.832}, "sites": [["Fe", "1a", 0, 0, 0], ["Co", "2e", 0, 0.5, 0.5], ["In", "1c", 0.5, 0.5, 0], ["C", "1b", 0, 0, 0.5]], "relaxed_in": "r²SCAN", "starting_structure": "a calculated one from the Alexandria database"}, "ground_state": {"method": "r²SCAN", "program": "dft", "energy_above_hull_meV_per_atom": 222, "magnetic_order": "ferromagnetic"}, "notes_on_the_results": {"notes": ["By Löwdin's projections, In's p orbital along the axis of Vzz holds 0.84 electrons, and the two across it 0.86 each on average. These counts move charge from anions to cations, so they compare only between sites with like neighbours, and to about 0.03 electron. In our tests an imbalance of under 0.2 electron followed the gradient poorly.", "At Fe, Co and C, a coarser mesh of k-points may change the gradient by up to a quarter, or by 0.04 × 10²¹ V/m² where it is small.", "Where the asymmetry is near 1, Vzz's sign and axis say little."]}, "run_times": {"this_property": ["r²SCAN single point with electric field gradients (5 atoms, 6,750 k-points, spin-polarised): 50 s on 16 vCPUs (AMD EPYC).", "r²SCAN single point with electric field gradients (5 atoms, 3,168 k-points, spin-polarised): 63 s on 4 vCPUs (AMD EPYC).", "r²SCAN single point (5 atoms, 2,000 k-points, spin-polarised): 44 s on 4 vCPUs (AMD EPYC).", "Together these used 20 vCPU-minutes."]}}